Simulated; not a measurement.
{"material": "amorphous N₅₄Si₄₆ at 2.964 g/cm³", "family": "covalent amorphous films", "design": {"base": "Si", "second": "N", "second_percent": 54, "third": null, "third_percent": 0, "fourth": null, "fourth_percent": 0, "packing": 99}, "nominal_atomic_percent": {"N": 54.0, "Si": 46.0}, "method": "One cell of this glass, which learned potentials quenched from the melt and DFT then relaxed. One cell's values scatter about the glass's. Springs hindered gas molecules from forming while it was hot, and where there is Si they also hinder any O from bonding to C or H. The density is an input. So fast a quench leaves far more dangling bonds than a real film has, and the composition may really crystallise or unmix. VASP then calculated the cells in r²SCAN+rVV10 at one k-point, without spin. A cell counts as relaxed if no force is over 0.15 eV/Å. A learned potential proposes how the ions follow a strain or a field, and directions in which it slides are pinned. That can leave one cell's modulus a fifth too high. The moduli are Voigt's averages, an upper bound. Neighbours are counted within 0.4 Å of the sum of their covalent radii but not across four-membered rings, and their means are over the atoms other than hydrogen. The mean bond length averages each kind of bond's median, and leaves out bonds to hydrogen. The formation energy is from the elements' crystals and molecules, whose runs had their own cutoff and k-meshes, with no correction. The electrons' responses are plain r²SCAN's. The spectrum is of independent electrons on a finer mesh, with the empty bands raised by HSE06's shift. The index is at 633 nm, from ε∞ in a finite field, with that spectrum's dispersion. A defect's absorption can pull a cell's index below √ε∞.", "check_against_measurements": {"summary": "Against measurements on deposited films, at their measured densities, this method's mean error, and its root-mean-square error in a change, were: Young's modulus 15% high and 31% (9 cases, and 4 with no value); index 31% high and 76% (10 cases, and 7 with no value); dielectric constant κ 4% low and 23% (13 cases, and 1 with no value). Over amorphous materials of all sorts, they were 1% high and 2% for 50 bond lengths, and 1% high and 13% for 53 coordination numbers. The index did no better than predicting no change. No formation energy or thermal conductivity was compared.", "properties": {"Young's modulus": {"bar": "missed, with an error in a change of 31%, against a bar of 22% and 143% for predicting no change", "least_change_taken_as_resolved": "37%"}, "dielectric constant κ": {"bar": "missed, with an error in a change of 23%, against a bar of 15% and 40% for predicting no change", "least_change_taken_as_resolved": "27%"}, "mean bond length": {"bar": "missed, with an error in a change of 2.7% among films, against a bar of 2% and 22% for predicting no change", "least_change_taken_as_resolved": "4%"}, "mean coordination number": {"bar": "missed, with an error in a change of 13% (15% among films), against a bar of 10% and 69% for predicting no change", "least_change_taken_as_resolved": "17%"}}, "failed": {"refractive index": "an error in a change of 76%, against a bar of 3.5% and 18% for predicting no change"}}, "atoms_in_the_cell": {"N": 54, "Si": 46}, "density_g_per_cm3": 2.964, "youngs_modulus_gpa": 261.721, "mean_coordination": 3.52, "mean_bond_length_angstrom": 1.793, "formation_energy_ev_per_atom": -0.972, "pressure_gpa": -4.563, "bulk_modulus_gpa": 160.359, "shear_modulus_gpa": 106.565, "failures": [], "structure_from_the_learned_potential": {"cubic_cell_side_angstrom": 10.469, "positions_angstrom": {"N": [[1.139, 9.572, 1.74], [9.729, 4.438, 5.785], [0.291, 0.276, 4.418], [2.483, 2.126, 4.803], [7.608, 3.379, 1.828], [1.999, 4.575, 9.455], [9.776, 3.941, 0.265], [5.411, 3.87, 0.497], [7.59, 9.892, 0.126], [0.845, 6.56, 5.698], [4.579, 4.344, 8.306], [3.973, 0.059, 6.197], [2.446, 9.982, 8.529], [6.166, 7.281, 1.472], [5.681, 5.903, 5.966], [5.193, 4.25, 3.591], [5.904, 1.15, 1.478], [2.131, 8.757, 4.144], [10.114, 6.005, 8.498], [6.842, 5.168, 8.571], [8.512, 9.777, 5.714], [7.012, 2.042, 4.346], [0.736, 9.039, 6.394], [4.993, 0.369, 8.913], [1.121, 6.815, 2.541], [7.343, 7.398, 4.413], [3.172, 5.194, 1.678], [10.18, 0.781, 7.426], [2.392, 4.535, 6.642], [3.627, 0.116, 3.308], [9.559, 2.757, 3.727], [8.653, 0.888, 2.357], [0.247, 1.132, 10.145], [7.059, 9.343, 3.042], [6.111, 8.694, 6.561], [9.814, 8.159, 3.964], [8.37, 6.751, 6.849], [7.63, 1.985, 9.819], [6.156, 3.228, 6.283], [3.241, 7.664, 6.706], [1.179, 1.475, 2.401], [3.135, 0.521, 0.545], [9.333, 5.373, 2.921], [4.364, 6.348, 10.072], [2.817, 2.243, 7.615], [7.839, 7.378, 9.675], [9.962, 3.246, 8.388], [10.218, 8.954, 9.399], [9.052, 7.697, 1.338], [3.548, 8.072, 1.918], [1.698, 7.139, 0.013], [3.242, 6.052, 4.389], [1.321, 4.2, 3.518], [3.578, 2.607, 2.272]], "Si": [[5.846, 4.628, 7.17], [7.161, 10.196, 6.81], [6.147, 7.721, 3.191], [8.796, 8.664, 10.36], [2.983, 3.911, 8.133], [7.457, 2.033, 6.074], [0.391, 0.053, 8.791], [3.811, 8.693, 3.606], [3.909, 1.146, 4.813], [1.974, 8.532, 7.492], [9.395, 2.435, 9.825], [5.394, 5.011, 9.632], [7.294, 10.452, 1.763], [6.615, 2.599, 0.661], [0.766, 8.107, 4.948], [0.724, 7.511, 9.086], [1.833, 2.855, 6.219], [10.113, 4.305, 4.078], [9.913, 2.738, 6.712], [8.036, 2.363, 3.094], [4.461, 8.81, 5.97], [6.911, 0.351, 9.191], [2.51, 6.126, 5.954], [2.131, 2.718, 3.225], [2.2, 5.601, 3.051], [2.773, 5.753, 0.046], [0.219, 4.497, 9.311], [4.449, 4.053, 1.974], [7.664, 6.711, 0.821], [8.669, 4.67, 1.446], [10.093, 1.251, 3.204], [1.847, 8.007, 1.536], [1.621, 10.195, 3.367], [9.892, 7.012, 2.679], [3.894, 9.877, 9.888], [10.145, 10.296, 6.026], [4.167, 1.049, 1.847], [8.249, 8.851, 4.258], [4.979, 5.836, 4.311], [9.916, 5.933, 6.55], [5.552, 2.865, 4.66], [3.649, 0.742, 7.76], [4.697, 7.74, 0.632], [1.394, 0.607, 0.891], [6.893, 7.166, 6.014], [8.168, 6.28, 8.478]]}}, "structure_relaxed_by_dft": {"cubic_cell_side_angstrom": 10.469, "positions_angstrom": {"N": [[1.135, 9.577, 1.731], [9.734, 4.416, 5.8], [0.304, 0.251, 4.389], [2.494, 2.136, 4.815], [7.599, 3.4, 1.835], [1.988, 4.556, 9.47], [9.746, 3.975, 0.26], [5.397, 3.875, 0.505], [7.608, 9.91, 0.102], [0.839, 6.546, 5.691], [4.573, 4.31, 8.308], [3.965, 0.057, 6.208], [2.456, 9.955, 8.546], [6.144, 7.34, 1.447], [5.678, 5.892, 5.982], [5.184, 4.23, 3.598], [5.919, 1.159, 1.478], [2.188, 8.722, 4.109], [10.113, 6.012, 8.495], [6.827, 5.165, 8.573], [8.526, 9.795, 5.728], [7.018, 2.03, 4.336], [0.783, 9.044, 6.374], [5.001, 0.386, 8.923], [1.11, 6.812, 2.553], [7.261, 7.484, 4.425], [3.156, 5.189, 1.687], [10.228, 0.797, 7.398], [2.36, 4.515, 6.668], [3.641, 0.122, 3.319], [9.57, 2.746, 3.746], [8.7, 0.963, 2.279], [0.253, 1.14, 10.143], [7.199, 9.38, 2.988], [6.105, 8.702, 6.631], [9.817, 8.133, 3.997], [8.355, 6.744, 6.842], [7.613, 2.0, 9.811], [6.153, 3.217, 6.273], [3.226, 7.612, 6.746], [1.193, 1.496, 2.39], [3.148, 0.529, 0.55], [9.322, 5.374, 2.941], [4.332, 6.335, 10.066], [2.789, 2.225, 7.639], [7.844, 7.373, 9.68], [9.961, 3.243, 8.401], [10.211, 8.962, 9.38], [9.055, 7.678, 1.335], [3.499, 8.065, 1.845], [1.629, 7.097, 0.012], [3.234, 6.005, 4.408], [1.311, 4.197, 3.512], [3.579, 2.611, 2.273]], "Si": [[5.836, 4.622, 7.165], [7.162, 10.162, 6.827], [6.066, 7.888, 3.184], [8.795, 8.663, 10.356], [2.971, 3.892, 8.151], [7.45, 2.011, 6.067], [0.402, 0.064, 8.791], [3.951, 8.683, 3.56], [3.919, 1.133, 4.824], [1.974, 8.503, 7.502], [9.386, 2.439, 9.846], [5.372, 5.004, 9.631], [7.355, 0.015, 1.744], [6.604, 2.614, 0.669], [0.816, 8.093, 4.923], [0.689, 7.495, 9.079], [1.818, 2.842, 6.232], [10.119, 4.295, 4.092], [9.93, 2.703, 6.74], [8.052, 2.374, 3.09], [4.436, 8.769, 5.954], [6.913, 0.364, 9.188], [2.511, 6.104, 5.962], [2.138, 2.722, 3.231], [2.2, 5.606, 3.071], [2.746, 5.741, 0.063], [0.211, 4.504, 9.311], [4.44, 4.066, 1.994], [7.634, 6.73, 0.84], [8.658, 4.692, 1.462], [10.118, 1.252, 3.187], [1.823, 8.0, 1.524], [1.673, 10.16, 3.366], [9.887, 7.014, 2.699], [3.899, 9.872, 9.897], [10.17, 10.284, 6.0], [4.18, 1.059, 1.861], [8.265, 8.864, 4.255], [5.012, 5.873, 4.277], [9.903, 5.934, 6.531], [5.546, 2.863, 4.642], [3.648, 0.733, 7.765], [4.667, 7.733, 0.614], [1.407, 0.615, 0.899], [6.855, 7.185, 6.019], [8.145, 6.283, 8.472]]}}, "run_times": ["melt and quenches on learned NEPs in LAMMPS, and an anneal on PET-MAD-S 1.6, 6 runs (100 atoms): 4,560 to 5,128 s each on 4 vCPUs (AMD EPYC).", "r²SCAN+rVV10 relaxation in VASP, 6 runs (100 atoms): 442 to 1,733 s each on 16 vCPUs (AMD EPYC, Intel Xeon).", "r²SCAN response to a field in VASP, 4 runs (100 atoms): 586 to 1,644 s each on 16 vCPUs (AMD EPYC).", "r²SCAN+rVV10 force constants in VASP, 3 runs (100 atoms): 418 to 531 s each on 16 vCPUs (AMD EPYC, Intel Xeon).", "r²SCAN+rVV10 elastic constants in VASP, 6 runs (100 atoms): 412 to 823 s each on 16 vCPUs (AMD EPYC, Intel Xeon).", "HSE06 levels in VASP, 4 runs (100 atoms): 85 to 233 s each on 16 vCPUs (AMD EPYC, Intel Xeon).", "r²SCAN optical spectrum in VASP, 4 runs (100 atoms): 268 to 586 s each on 16 vCPUs (AMD EPYC, Intel Xeon).", "r²SCAN+rVV10 force constants in VASP, with no result: 387 s on 16 vCPUs (AMD EPYC)."]}